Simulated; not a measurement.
{"conductor": "Ru (hcp)", "boundary": "(33-67)[1-100] symmetric tilt boundary", "disorientation_deg": 73, "series": ["The resistance of grain boundaries in Ru (hcp): symmetric tilt about [1-100]", "The resistance of the (33-67)[1-100] symmetric tilt boundary in hcp conductors"], "method": "Landauer transmission at zero bias between two semi-infinite perfect crystals, from plane-wave PAW DFT in our DFT code, in r²SCAN, PBEsol and LAK (the meta-GGA of Lebeda, Aschebrock and Kümmel), all on one structure. The junction's potential comes from a slab of 306 atoms, with about 15 Å or more of each crystal, k-points that span 38 Å or more, a Gaussian smearing of 0.1 eV and no search for lower electronic states. Each crystal's potential comes from a bulk run of its own. The plane waves fade out smoothly around 450 eV in r²SCAN, 360 eV in PBEsol and 570 eV in LAK. The conductance per area, G, is averaged over the electrons' energies at 300 K, with the atoms at rest, and is summed over 316 inequivalent k-points in r²SCAN, which the program refined. With G₁ and G₂ the perfect crystals' ballistic conductances, the specific resistance is 1/G − (1/G₁ + 1/G₂)/2, a formula that takes the arriving electrons' directions to be randomised. 1 fΩ m² is 10⁻¹⁵ Ω m². In r²SCAN, PBEsol and LAK we left out the program's second self-consistent run, at 300 K and on refined k-points.", "structure_found_by": "The clean boundary is flat, ordered and at 0 K. 3,795 trials on interatomic potentials, ranked by the learned potential PET-MAD, proposed its forms. r²SCAN relaxed the best in a periodic bicrystal, whose boundaries are about 14 Å apart, and this is the lowest that ended soundly, or the simplest that ties with it. It was then set between two perfect crystals at r²SCAN's lattice, which were held at the offset of that bicrystal's grains, and r²SCAN relaxed the 26 Å between them again, in a slab with about 7 Å or more of each.", "tests": "On 15 ordered grain boundaries in 11 conductors, 25 Å of each crystal in the slab changed the resistance by at most 0.5%. Relaxing a region about 10 Å thicker around each of those boundaries changed its resistance by at most 2%. As a second code, SIESTA with TBtrans repeated 200 of our smaller ordered boundaries in PBEsol, on the same structures and by the same formula. Of those, 95 had a guest, and 183 were drawn at random. It gave no result on 2 more. Our DFT code's whole resistance differed from SIESTA's by a median 1.3%, and by at most 20%.", "lab_check": "This method missed its lab check. As a share of what measured polycrystals show for each boundary crossed, which is itself uncertain by up to twofold, the median resistance of clean coincidence boundaries was about 90% in Al, 20% in Cu and 20% in Ni. Against less certain measurements it was about 50% in Au and 80% in Mo. Aluminium's coherent twin resisted 9 times as much as in its one measurement, in each of two programs. Earlier studies by this method missed too, as real boundaries in bulk metals resisted more than the calculated ones.", "doubts": ["Some of these results are doubtful; see the notes after them."], "results": {"r²SCAN": {"specific_resistance_fOhm_m2": 0.553, "conductance_per_fOhm_m2": 0.8788, "perfect_crystal's_ballistic_conductance_per_fOhm_m2": 1.71, "percent_of_channels_reflected": 48.6, "program's_estimate_of_the_k_sum's_error_in_the_conductance_percent": 0.8}, "PBEsol": {"specific_resistance_fOhm_m2": 0.554, "conductance_per_fOhm_m2": 0.8759, "perfect_crystal's_ballistic_conductance_per_fOhm_m2": 1.7, "percent_of_channels_reflected": 48.5, "program's_estimate_of_the_k_sum's_error_in_the_conductance_percent": 0.8}, "LAK": {"specific_resistance_fOhm_m2": 0.559, "conductance_per_fOhm_m2": 0.8752, "perfect_crystal's_ballistic_conductance_per_fOhm_m2": 1.71, "percent_of_channels_reflected": 48.9, "program's_estimate_of_the_k_sum's_error_in_the_conductance_percent": 0.9}}, "range_across_methods_as_percent_of_their_mean": 1.1, "resistivity_that_one_such_boundary_across_a_line_every_10_nm_would_add_uOhm_cm": {"r²SCAN": 5.53, "PBEsol": 5.54, "LAK": 5.59}, "copper_calculated_likewise": {"boundary": "Σ5 (210)[001] symmetric tilt boundary", "specific_resistance_fOhm_m2": {"r²SCAN": 0.142, "PBEsol": 0.14, "LAK": 0.146}, "this_boundary's_over_that": {"r²SCAN": 3.9, "PBEsol": 4.0, "LAK": 3.8}}, "the_boundary": {"about": "In r²SCAN, for the clean boundary in the periodic bicrystal. A bond joins atoms within 3.24 Å. An atom is disturbed if its neighbours lie, as a root mean square, over a tenth of the shortest bond from their places in either grain.", "lattice_constants_A": [2.704, 2.704, 4.262], "energy_J_m2": 1.839, "excess_volume_A3_per_A2": 0.28, "repeat's_area_A2": 74.5, "the_boundary's_plane_is": "a mirror", "disturbed_atoms_per_nm2": 29.5, "net_bonds_missing_per_nm2": 10.7, "shortest_distances_A": {"bicrystal": {"Ru–Ru": 2.3}, "bulk": {"Ru–Ru": 2.64}}}, "its_electrons": {"method": "r²SCAN", "percent_reflected_at_0.15_eV_below_the_Fermi_level_at_it_and_0.15_eV_above": [48, 49, 49], "least_and_most_Bader_charge_e": {"between_the_crystals": {"Ru": [-0.04, 0.02]}, "in_the_lower_crystal": {"Ru": 0.0}}}, "structure": {"repeat_in_the_plane_A": [[4.6836, 0.0, 0.0], [-2.3418, 15.9085, 0.0]], "lower_crystal": {"fills_the_heights_below_A": 0.862, "vectors_A": [[4.6836, 0.0, 0.0], [-2.3418, 15.9085, 0.0], [0.0, -5.0347, 0.3623]], "atoms_A": [["Ru", -0.781, 10.926, 5.481], ["Ru", 0.781, 9.213, 6.749]]}, "atoms_between_A": [["Ru", 3.125, 10.234, 0.953], ["Ru", -0.78, 7.718, 1.133], ["Ru", 3.123, 5.201, 1.308], ["Ru", 3.903, 2.673, 1.492], ["Ru", 3.121, 0.155, 1.674], ["Ru", 1.562, 13.553, 1.861], ["Ru", 0.781, 11.045, 2.042], ["Ru", 1.563, 8.531, 2.22], ["Ru", 0.78, 6.006, 2.401], ["Ru", 1.562, 3.477, 2.579], ["Ru", 0.779, 0.953, 2.764], ["Ru", -0.781, 14.349, 2.951], ["Ru", -1.557, 11.844, 3.139], ["Ru", -0.78, 9.337, 3.31], ["Ru", 3.123, 6.814, 3.479], ["Ru", 3.903, 4.279, 3.658], ["Ru", 3.12, 1.75, 3.842], ["Ru", 1.56, 15.148, 4.037], ["Ru", 0.784, 12.648, 4.232], ["Ru", 1.562, 10.147, 4.4], ["Ru", 0.782, 7.628, 4.56], ["Ru", 1.562, 5.089, 4.737], ["Ru", 0.777, 2.549, 4.924], ["Ru", 1.562, 0.033, 5.123], ["Ru", -1.559, 13.446, 5.326], ["Ru", -0.779, 10.954, 5.506], ["Ru", 3.126, 8.441, 5.654], ["Ru", -0.779, 5.901, 5.812], ["Ru", 3.118, 3.356, 5.994], ["Ru", 3.902, 0.83, 6.203], ["Ru", 0.786, 14.245, 6.426], ["Ru", 1.561, 11.761, 6.62], ["Ru", 0.789, 9.259, 6.752], ["Ru", 1.562, 6.725, 6.887], ["Ru", 0.772, 4.163, 7.064], ["Ru", 1.562, 1.624, 7.282], ["Ru", -1.565, 15.035, 7.524], ["Ru", -0.775, 12.562, 7.727], ["Ru", 3.131, 10.061, 7.854], ["Ru", -0.775, 7.532, 7.965], ["Ru", 3.106, 4.965, 8.115], ["Ru", 3.909, 2.415, 8.333], ["Ru", 0.772, 15.829, 8.592], ["Ru", 1.569, 13.373, 8.874], ["Ru", 0.798, 10.881, 8.997], ["Ru", 1.555, 8.352, 9.082], ["Ru", 0.778, 5.802, 9.181], ["Ru", 1.559, 3.233, 9.378], ["Ru", 0.756, 0.703, 9.67], ["Ru", -0.759, 14.169, 9.982], ["Ru", -1.545, 11.674, 10.104], ["Ru", -0.777, 9.158, 10.17], ["Ru", 3.111, 6.614, 10.238], ["Ru", 3.922, 4.06, 10.369], ["Ru", 3.09, 1.453, 10.736], ["Ru", 1.599, 14.954, 11.186], ["Ru", 0.788, 12.466, 11.283], ["Ru", 1.583, 9.94, 11.343], ["Ru", 0.763, 7.407, 11.387], ["Ru", 1.561, 4.864, 11.456], ["Ru", 0.726, 2.307, 11.761], ["Ru", -0.734, 15.775, 12.324], ["Ru", -1.537, 13.242, 12.394], ["Ru", -0.761, 10.694, 12.416], ["Ru", 3.111, 8.161, 12.44], ["Ru", -0.797, 5.653, 12.458], ["Ru", 3.065, 3.125, 12.532], ["Ru", 4.031, 0.672, 13.679], ["Ru", 0.82, 14.062, 13.679], ["Ru", 1.591, 11.476, 13.679], ["Ru", 0.767, 8.93, 13.679], ["Ru", 1.558, 6.41, 13.679], ["Ru", 0.716, 3.947, 13.679], ["Ru", 3.065, 3.125, 14.826], ["Ru", -0.797, 5.653, 14.9], ["Ru", 3.111, 8.161, 14.918], ["Ru", -0.761, 10.694, 14.942], ["Ru", -1.537, 13.242, 14.963], ["Ru", -0.734, 15.775, 15.033], ["Ru", 0.726, 2.307, 15.597], ["Ru", 1.561, 4.864, 15.902], ["Ru", 0.763, 7.407, 15.97], ["Ru", 1.583, 9.94, 16.014], ["Ru", 0.788, 12.466, 16.075], ["Ru", 1.599, 14.954, 16.172], ["Ru", 3.09, 1.453, 16.622], ["Ru", 3.922, 4.06, 16.989], ["Ru", 3.111, 6.614, 17.119], ["Ru", -0.777, 9.158, 17.187], ["Ru", -1.545, 11.674, 17.254], ["Ru", -0.759, 14.169, 17.375], ["Ru", 0.756, 0.703, 17.688], ["Ru", 1.559, 3.233, 17.98], ["Ru", 0.778, 5.802, 18.176], ["Ru", 1.555, 8.352, 18.276], ["Ru", 0.798, 10.881, 18.36], ["Ru", 1.569, 13.373, 18.484], ["Ru", 0.772, 15.829, 18.765], ["Ru", 3.909, 2.415, 19.024], ["Ru", 3.106, 4.965, 19.243], ["Ru", -0.775, 7.532, 19.392], ["Ru", 3.131, 10.061, 19.503], ["Ru", -0.775, 12.562, 19.631], ["Ru", -1.565, 15.035, 19.833], ["Ru", 1.562, 1.624, 20.075], ["Ru", 0.772, 4.163, 20.293], ["Ru", 1.562, 6.725, 20.471], ["Ru", 0.789, 9.259, 20.606], ["Ru", 1.561, 11.761, 20.737], ["Ru", 0.786, 14.245, 20.931], ["Ru", 3.902, 0.83, 21.155], ["Ru", 3.118, 3.356, 21.363], ["Ru", -0.779, 5.901, 21.545], ["Ru", 3.126, 8.441, 21.703], ["Ru", -0.779, 10.954, 21.851], ["Ru", -1.559, 13.446, 22.031], ["Ru", 1.562, 0.033, 22.235], ["Ru", 0.777, 2.549, 22.433], ["Ru", 1.562, 5.089, 22.62], ["Ru", 0.782, 7.628, 22.797], ["Ru", 1.562, 10.147, 22.957], ["Ru", 0.784, 12.648, 23.126], ["Ru", 1.56, 15.148, 23.321], ["Ru", 3.12, 1.75, 23.515], ["Ru", 3.903, 4.279, 23.699], ["Ru", 3.123, 6.814, 23.878], ["Ru", -0.78, 9.337, 24.047], ["Ru", -1.557, 11.844, 24.218], ["Ru", -0.781, 14.349, 24.406], ["Ru", 0.779, 0.953, 24.593], ["Ru", 1.562, 3.477, 24.778], ["Ru", 0.78, 6.006, 24.956], ["Ru", 1.563, 8.531, 25.138], ["Ru", 0.781, 11.045, 25.316], ["Ru", 1.562, 13.553, 25.497], ["Ru", 3.121, 0.155, 25.683], ["Ru", 3.903, 2.673, 25.866], ["Ru", 3.123, 5.201, 26.05], ["Ru", -0.78, 7.718, 26.225], ["Ru", 3.125, 10.234, 26.404]], "upper_crystal": {"fills_the_heights_above_A": 26.495, "vectors_A": [[-4.6836, 0.0, 0.0], [2.3418, -15.9085, 0.0], [0.0, 5.0347, 0.3623]], "atoms_A": [["Ru", 3.122, 4.983, 19.16], ["Ru", 1.561, 6.696, 20.427]]}}, "notes_on_the_results": {"doubts": ["In the transmission's longer slab r²SCAN leaves a force of 0.11 eV/Å on a relaxed atom."]}, "run_times": ["r²SCAN relaxation between two leads, in our DFT code (218 atoms): 32 s on one H100.", "r²SCAN transmission in our DFT code (306 atoms): 543 s on one H100.", "PBEsol transmission in our DFT code (306 atoms): 497 s on one H100.", "LAK transmission in our DFT code (306 atoms): 735 s on one H100."]}